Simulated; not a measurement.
{"material": "amorphous SiO₂/largely crystalline HfO₂ with an oxide layer of 75% Ho and 25% Gd", "family": "dipole layers between amorphous silica and largely crystalline hafnia", "design": {"dopant": "Ho", "codopant": "Gd", "share": 25}, "added_cations_1e14_per_cm2": {"Gd": 1.81, "Ho": 5.44}, "method": "Learned potentials made this structure. NEP89 quenched the two films, and PET-MAD relaxed them, and then, with every mass set to 25 u, melted the middle of the stack at 5000 K, held it at 3200 K for 4.5 ps, cooled it to 1400 K in 9 ps and then to 100 K, and relaxed it. r²SCAN in VASP at 420 eV (PAW, Γ point, dipole correction) then relaxed it for up to 12 steps, towards 0.12 eV/Å. Atoms tagged 0 stayed where the potentials put them, and those tagged 2 moved as one body. A threshold shift is the vacuum step of a blank, which is the same stack with a layer of HfO₂, less this stack's. The learned potential is poor for open 4f shells, so it melted Y in place of Gd, and only the DFT relaxation tells the two apart. There Gd is trivalent, with its 4f electrons held in the core, so their levels are left out of the gap. The learned potential is poor for open 4f shells, so it melted Y in place of Ho, and only the DFT relaxation tells the two apart. There Ho is trivalent, with its 4f electrons held in the core, so their levels are left out of the gap. Our DFT code has no PAW file of Eu, Gd or Yb with 4f in the core, so VASP calculated these cells. The undoped ones are our DFT code's.", "check_against_measurements": "This method missed its check: for six elements, differences between mean shifts were 0.32 V off, where 0.25 was allowed and predicting no change gives 0.44. That supports a large change's direction, and not its size. The other quantities are unchecked. Measured with Gd alone, in other stacks: about −0.35 V from a cap of unknown dose, though +0.11 V without the gate's silicon overlayer (Caraveo-Frescas et al., Applied Physics Letters, 2012). No measured shift was compared for Ho.", "limits": "There is no silicon channel, gate metal or fixed charge, and the layer was put at the interface by hand. The potentials have no explicit long-range electrostatics. PET-MAD's energies favour large dipoles more than r²SCAN's do, so it probably exaggerates differences between layers. The slab's free faces can set its gap. The melt's height is fixed by an assumed volume for each oxide, which the added thickness mostly repeats.", "note": "This is one small glass. Its step scatters from glass to glass by 0.6 to 1.2 V, depending on the layer, so only the mean of many is a prediction. A state's shares are of its weight inside VASP's PAW spheres, and another division would give other shares.", "caution": "Some of these results are doubtful; see the notes after them.", "zero_of_the_shifts": "The blank only adds HfO₂ to HfO₂, which should shift nothing, yet its vacuum step lies 0.26 ± 0.05 V from that of the stack with no layer, for an unknown cause. So the zero of these shifts is unsure by about that much, and those from the blank were mostly more negative than the measured ones. This layer's mean shift is negative from the blank and positive from the stack with no layer, so the calculation doesn't show which way it moves a threshold.", "threshold_shift_of_all_cells_V": {"mean": -0.245, "standard_error": 0.076, "cells": 127, "mean_from_the_stack_with_no_layer": 0.015}, "r2SCAN": {"vacuum_step_hafnia_less_silica_eV": -1.025, "slab_gap_eV": 4.343, "highest_filled_state_shares": {"O": 0.92, "Si": 0.0, "Hf": 0.07, "Ho": 0.01, "Gd": 0.0}, "lowest_empty_state_shares": {"O": 0.14, "Si": 0.0, "Hf": 0.85, "Ho": 0.0, "Gd": 0.0}, "threshold_shift_V": -0.327, "largest_force_left_eV_per_angstrom": 0.358, "dopants": {"Gd": {"effective_coordination_number": 4.67, "oxygen_bond_angstrom": 2.244, "share_of_its_oxygens_on_Si": 0.2, "share_of_its_oxygens_on_Hf": 0.7}, "Ho": {"effective_coordination_number": 4.59, "oxygen_bond_angstrom": 2.236, "share_of_its_oxygens_on_Si": 0.39, "share_of_its_oxygens_on_Hf": 0.65}}, "Si_O_Si_bridges": 41, "oxygens_on_one_Si": 14, "O_O_bonds": 0}, "structure_from_the_learned_potentials": {"cell_angstrom": [10.5, 10.5, 29.0], "elements": "O O O O Si O O Si O Si O Si O O O O O Si Si O O Si Si Si O Si O O O Si O O O Si Si O O O Si O Si O O Si O Si O O Si O O O O O Si O O O O O O Si O Si Si O O O Si O O Si O O Hf O O O O O Hf O Hf Hf O O O Hf Hf O Hf Hf O O Hf Hf O O O O O O O O O Hf O O Hf Hf O O O O O O O Hf O O O Hf Hf Hf O Hf Hf O O O Hf O O O Hf O O O Hf O Hf O Hf O Ho O O Gd O O Gd O Ho O Ho O Ho O O Ho Ho O O O", "tags": "11101010110011101010101001111111010100000111000000000001100111001111000111221212221211212222211111112212122121221211212111211122221221122111212211111111111111111111", "positions_angstrom": [[3.222, 3.781, 15.254], [7.581, 7.811, 9.843], [0.317, 4.552, 10.734], [5.884, 2.443, 5.451], [0.612, 3.009, 11.204], [0.564, 1.267, 5.366], [9.658, 2.652, 11.924], [8.22, 1.629, 8.251], [9.059, 5.92, 8.982], [4.128, 5.204, 10.379], [4.979, 0.571, 7.217], [3.121, 4.092, 7.634], [1.839, 10.476, 11.315], [0.418, 9.252, 9.591], [0.932, 6.718, 9.585], [8.508, 2.124, 5.212], [9.589, 0.001, 11.476], [9.2, 8.319, 5.829], [1.372, 8.128, 8.95], [8.0, 7.351, 5.222], [5.678, 1.141, 9.649], [5.835, 0.018, 8.47], [7.717, 7.168, 11.419], [1.862, 1.843, 8.729], [3.276, 1.653, 5.582], [4.425, 7.756, 8.997], [8.417, 1.847, 9.825], [3.252, 4.923, 9.018], [2.985, 6.15, 16.609], [2.382, 4.67, 16.362], [9.335, 6.69, 11.422], [0.813, 4.716, 15.976], [7.012, 6.582, 7.5], [10.137, 5.934, 10.207], [3.934, 6.487, 6.121], [2.944, 8.262, 9.589], [9.583, 1.3, 7.448], [5.411, 6.386, 5.427], [4.66, 1.943, 6.401], [0.157, 7.94, 5.179], [6.974, 6.236, 5.898], [7.24, 8.421, 12.316], [3.232, 1.901, 9.582], [4.439, 2.686, 15.16], [1.915, 0.639, 7.637], [9.534, 1.0, 5.845], [1.792, 3.168, 7.766], [2.84, 7.321, 5.262], [8.152, 7.243, 8.46], [7.395, 0.229, 8.063], [2.162, 9.77, 5.376], [4.149, 7.168, 7.563], [7.429, 4.682, 5.58], [3.195, 5.057, 6.346], [1.643, 8.293, 5.759], [4.98, 3.767, 10.536], [4.986, 6.598, 9.962], [9.048, 9.944, 5.577], [7.467, 2.858, 7.493], [7.011, 5.756, 11.851], [3.323, 5.74, 11.644], [8.77, 1.4, 11.357], [4.41, 3.12, 7.49], [1.981, 0.748, 5.992], [4.614, 2.143, 10.384], [0.688, 2.074, 9.827], [5.368, 9.061, 8.925], [1.805, 2.604, 12.197], [7.337, 3.072, 5.885], [9.196, 7.953, 7.431], [1.437, 8.235, 7.356], [0.458, 9.642, 11.202], [8.443, 4.602, 14.495], [0.398, 9.151, 20.106], [2.166, 0.529, 23.393], [0.413, 6.927, 23.817], [8.272, 6.33, 16.684], [2.169, 9.776, 21.809], [7.329, 0.564, 20.041], [5.666, 9.783, 21.805], [9.165, 0.53, 23.391], [5.666, 7.256, 22.006], [9.02, 9.845, 19.676], [5.666, 0.533, 23.389], [0.157, 8.264, 15.488], [7.46, 1.48, 12.302], [5.666, 2.006, 21.999], [7.487, 2.037, 18.642], [7.417, 8.37, 22.289], [7.416, 4.487, 23.762], [5.665, 5.782, 23.394], [0.417, 3.115, 22.291], [3.917, 4.486, 23.765], [0.458, 3.326, 20.068], [5.127, 10.445, 16.235], [2.278, 9.897, 19.645], [6.678, 10.036, 15.079], [7.812, 1.815, 16.592], [3.94, 8.597, 20.025], [4.439, 1.253, 14.342], [0.416, 4.485, 23.762], [9.166, 7.251, 21.996], [2.392, 3.791, 17.832], [7.419, 6.93, 23.816], [7.54, 3.378, 20.205], [7.417, 3.119, 22.288], [2.166, 7.248, 22.003], [7.334, 8.519, 20.073], [3.915, 8.368, 22.293], [9.258, 4.719, 19.707], [7.416, 9.737, 23.764], [0.414, 9.735, 23.759], [5.86, 3.366, 18.136], [2.166, 1.998, 22.001], [4.036, 0.632, 20.012], [8.514, 9.086, 17.808], [3.914, 6.928, 23.821], [3.989, 2.1, 18.617], [9.167, 2.001, 22.001], [7.699, 5.979, 19.462], [3.827, 3.45, 20.12], [2.03, 4.793, 19.722], [3.915, 3.119, 22.291], [2.836, 0.846, 12.775], [5.593, 8.811, 17.849], [3.85, 7.455, 17.897], [2.165, 5.779, 23.394], [5.665, 4.534, 21.807], [3.915, 1.678, 23.817], [3.917, 9.736, 23.766], [1.566, 9.552, 15.932], [7.415, 1.68, 23.814], [9.163, 9.779, 21.806], [3.534, 6.065, 19.356], [5.659, 9.897, 19.69], [9.167, 4.528, 21.805], [0.416, 1.676, 23.82], [0.399, 5.849, 19.429], [7.312, 7.389, 18.093], [2.119, 1.131, 18.544], [9.166, 5.781, 23.388], [9.407, 1.058, 18.752], [0.417, 8.364, 22.288], [2.168, 4.527, 21.81], [8.728, 10.414, 16.116], [5.816, 3.485, 14.789], [8.958, 3.673, 18.006], [5.622, 4.95, 19.597], [3.686, 9.176, 15.985], [4.068, 9.477, 12.643], [7.25, 3.907, 12.881], [5.637, 6.3, 17.767], [2.851, 7.884, 11.922], [5.699, 0.792, 18.14], [7.356, 4.157, 16.333], [1.864, 10.496, 14.255], [9.886, 6.206, 15.28], [4.214, 1.867, 16.58], [4.583, 1.562, 11.871], [6.094, 10.208, 12.851], [0.393, 2.312, 17.769], [0.784, 8.348, 12.106], [0.3, 0.549, 16.426], [2.216, 8.791, 17.976]]}, "structure_after_r2SCAN": {"cell_angstrom": [10.5, 10.5, 29.0], "elements": "O O O O Si O O Si O Si O Si O O O O O Si Si O O Si Si Si O Si O O O Si O O O Si Si O O O Si O Si O O Si O Si O O Si O O O O O Si O O O O O O Si O Si Si O O O Si O O Si O O Hf O O O O O Hf O Hf Hf O O O Hf Hf O Hf Hf O O Hf Hf O O O O O O O O O Hf O O Hf Hf O O O O O O O Hf O O O Hf Hf Hf O Hf Hf O O O Hf O O O Hf O O O Hf O Hf O Hf O Ho O O Gd O O Gd O Ho O Ho O Ho O O Ho Ho O O O", "tags": "11101010110011101010101001111111010100000111000000000001100111001111000111221212221211212222211111112212122121221211212111211122221221122111212211111111111111111111", "positions_angstrom": [[2.42, 4.639, 14.723], [7.599, 7.888, 9.828], [0.272, 4.551, 10.698], [5.884, 2.443, 5.451], [0.603, 3.024, 11.13], [0.564, 1.267, 5.366], [9.756, 2.566, 11.932], [8.22, 1.629, 8.251], [9.017, 5.929, 9.009], [4.111, 5.235, 10.376], [4.979, 0.571, 7.217], [3.121, 4.092, 7.634], [1.748, 10.56, 11.084], [0.298, 9.211, 9.54], [0.888, 6.72, 9.601], [8.508, 2.124, 5.212], [9.502, -0.026, 11.419], [9.2, 8.319, 5.829], [1.318, 8.127, 8.947], [8.0, 7.351, 5.222], [5.717, 1.196, 9.59], [5.835, 0.018, 8.47], [7.667, 7.12, 11.335], [1.862, 1.843, 8.729], [3.276, 1.653, 5.582], [4.356, 7.784, 8.998], [8.397, 1.873, 9.831], [3.253, 4.914, 9.022], [2.365, 7.071, 15.92], [1.56, 5.664, 15.713], [9.28, 6.64, 11.47], [0.101, 5.964, 15.107], [7.012, 6.582, 7.5], [10.101, 5.927, 10.223], [3.934, 6.487, 6.121], [2.88, 8.259, 9.611], [9.583, 1.3, 7.448], [5.411, 6.386, 5.427], [4.66, 1.943, 6.401], [0.157, 7.94, 5.179], [6.974, 6.236, 5.898], [7.34, 8.266, 12.433], [3.241, 1.913, 9.575], [3.63, 3.545, 14.777], [1.915, 0.639, 7.637], [9.534, 1.0, 5.845], [1.792, 3.168, 7.766], [2.84, 7.321, 5.262], [8.152, 7.243, 8.46], [7.395, 0.229, 8.063], [2.162, 9.77, 5.376], [4.149, 7.168, 7.563], [7.429, 4.682, 5.58], [3.195, 5.057, 6.346], [1.643, 8.293, 5.759], [4.958, 3.777, 10.592], [4.94, 6.631, 9.942], [9.048, 9.944, 5.577], [7.467, 2.858, 7.493], [6.842, 5.752, 11.531], [3.309, 5.751, 11.648], [8.755, 1.419, 11.367], [4.41, 3.12, 7.49], [1.981, 0.748, 5.992], [4.633, 2.148, 10.345], [0.651, 2.095, 9.761], [5.309, 9.095, 8.975], [1.921, 2.746, 11.989], [7.337, 3.072, 5.885], [9.196, 7.953, 7.431], [1.437, 8.235, 7.356], [0.392, 9.682, 11.126], [7.719, 5.175, 14.204], [-0.342, 9.972, 19.564], [1.416, 1.371, 22.814], [-0.337, 7.77, 23.238], [7.5, 7.309, 15.975], [1.419, 10.618, 21.23], [6.59, 1.373, 19.44], [4.917, 10.625, 21.226], [8.415, 1.372, 22.812], [4.916, 8.098, 21.427], [8.29, 10.682, 19.127], [4.916, 1.375, 22.811], [-0.798, 9.253, 14.99], [7.456, 1.446, 12.333], [4.916, 2.848, 21.421], [6.738, 2.815, 18.015], [6.667, 9.212, 21.71], [6.667, 5.329, 23.183], [4.916, 6.624, 22.815], [-0.332, 3.957, 21.712], [3.167, 5.328, 23.187], [-0.297, 4.151, 19.475], [4.551, 11.338, 15.741], [1.535, 10.665, 19.104], [6.052, 10.52, 14.671], [6.905, 2.335, 16.035], [3.211, 9.393, 19.46], [3.831, 2.066, 14.038], [-0.334, 5.327, 23.184], [8.417, 8.093, 21.418], [1.381, 4.808, 17.175], [6.669, 7.772, 23.237], [6.814, 4.177, 19.633], [6.667, 3.962, 21.71], [1.416, 8.09, 21.424], [6.623, 9.329, 19.532], [3.165, 9.21, 21.714], [8.493, 5.475, 19.13], [6.666, 10.579, 23.185], [-0.335, 10.577, 23.181], [5.132, 4.173, 17.591], [1.416, 2.84, 21.423], [3.28, 1.401, 19.517], [7.863, 9.898, 17.292], [3.164, 7.77, 23.242], [3.22, 2.854, 18.162], [8.417, 2.843, 21.423], [6.989, 6.76, 18.768], [3.035, 4.298, 19.538], [1.239, 5.674, 19.118], [3.166, 3.961, 21.712], [2.725, 0.958, 12.545], [4.982, 9.608, 17.37], [3.195, 8.324, 17.264], [1.416, 6.621, 22.816], [4.916, 5.376, 21.228], [3.165, 2.52, 23.238], [3.167, 10.579, 23.187], [0.796, 10.273, 15.537], [6.665, 2.522, 23.236], [8.414, 10.621, 21.227], [2.764, 6.883, 18.671], [4.931, 10.691, 19.157], [8.417, 5.37, 21.226], [-0.334, 2.518, 23.242], [-0.411, 6.689, 18.96], [6.626, 8.259, 17.505], [1.348, 1.936, 18.076], [8.416, 6.623, 22.81], [8.685, 1.888, 18.212], [-0.333, 9.207, 21.709], [1.418, 5.369, 21.231], [8.111, 11.08, 15.52], [5.04, 4.321, 14.47], [8.166, 4.444, 17.386], [4.85, 5.792, 19.016], [3.089, 10.071, 15.726], [3.935, 9.514, 12.552], [6.647, 4.046, 12.803], [4.959, 7.1, 17.111], [2.748, 7.839, 12.01], [4.889, 1.613, 17.654], [6.513, 5.279, 15.969], [1.419, 10.854, 13.806], [8.986, 7.167, 14.39], [3.331, 2.73, 16.165], [4.669, 1.447, 11.78], [6.002, 10.155, 12.571], [-0.344, 3.092, 17.266], [0.724, 8.417, 12.08], [-0.343, 1.366, 15.863], [1.431, 9.516, 17.457]]}, "notes_on_the_results": {"known_limit": "Where our DFT code holds a lanthanide's 4f shell in the core, it uses pslibrary's PAW files with an added f projector. That projector was set by agreement with VASP, so a repeat in VASP isn't wholly independent. "}, "run_times": ["melt and quench of 2 cells with the learned potential PET-MAD, 64 runs (164 atoms): 2,476 to 5,236 s each on 4 vCPUs (AMD EPYC, Intel Xeon).", "r²SCAN relaxation in VASP, 128 runs (164 atoms): 1,748 to 6,874 s each on 16 vCPUs (AMD EPYC, Intel Xeon).", "HSE06 single point in VASP, 4 runs (164 atoms): 1,313 to 2,103 s each on 16 vCPUs (AMD EPYC, Intel Xeon)."]}